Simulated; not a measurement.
{"formula": "Sr6Bi2PI3", "space_group": "C2/m", "property": "relaxed structure and formation energy", "method": {"name": "r²SCAN+rVV10", "program": "our DFT code"}, "notes": ["A learned potential took the relaxation's first steps, and DFT finished it. No distortion of lower symmetry was looked for, except any that an order of spins or orbitals brings, so the crystal may be unstable against one.", "The values with spin–orbit coupling rest on a further run, with no atom moved. All the others leave it out. In our tests on six compounds, our DFT code and VASP differed by 0.01 eV per atom on average in the coupling's effect on the formation energy.", "The hull is built from a list of measured and predicted phases of these elements, in the same method. Most of those were relaxed by a learned potential and then loosely by DFT, which in a few left the potential's cell as it was.", "Without spin–orbit coupling, which lowers free atoms of Tl, Pb, Bi and Po, the cohesive energy is too high.", "A label such as Sr1 counts that element's sites, in the structure's order.", "Our list of phases has no other structure of this formula, so none was compared.", "Without spin–orbit coupling, the gap in r²SCAN+rVV10 of a compound of Pb, Bi or Po can be far wider than the real one, as it is in PbTe and Bi₂Te₃.", "With spin–orbit coupling a gap in r²SCAN+rVV10 is usually too narrow, so it needn't be nearer the real one than the gap without."], "values": {"formation_energy_eV_per_atom": -1.532, "energy_above_hull_meV_per_atom": 18, "cohesive_energy_eV_per_atom": 3.59, "band_gap_eV": 1.39, "gap_is_direct": false, "least_direct_gap_eV": 1.5, "density_g_per_cm3": 4.9, "volume_Å3_per_atom": 38.3, "magnetic_order": "none", "formation_energy_with_spin_orbit_eV_per_atom": -1.516, "band_gap_with_spin_orbit_eV": 1.03, "least_direct_gap_with_spin_orbit_eV": 1.29, "dimensions_of_bonding": 3, "is_polar": false, "nearest_neighbours_Å": {"Sr–P": 3.04, "Sr–Bi": 3.27, "Sr–I": 3.51}, "neighbours": {"Sr1": "1 P at 3.04 Å, 2 Bi at 3.27 Å and 3 I (2 at 3.51 and 1 at 3.70 Å) [SrPI₃, all to one side, with angles of 83, 85, 93 and 174°]", "Sr2": "1 P at 3.05 Å, 2 Bi at 3.27 Å and 3 I (2 at 3.51 and 1 at 3.71 Å) [SrPI₃, with angles of 83, 85, 93 and 174°]", "Bi": "6 Sr at 3.27 Å [octahedron, angles 79 to 98°]", "P": "6 Sr (2 at 3.04 and 4 at 3.05 Å) [PSr₆ octahedron, angles 86 to 94°]", "I1": "6 Sr (4 at 3.51 and 2 at 3.70 Å) [ISr₆ octahedron, angles 79 to 101°]", "I2": "6 Sr (4 at 3.51 and 2 at 3.71 Å) [ISr₆ octahedron, angles 79 to 98°]"}, "lowest_mixture_of_other_formulas": [{"formula": "Sr2BiI", "space_group": "C2/c", "share_of_atoms": 0.667, "formation_energy_eV_per_atom": -1.484, "structure_is_from": "Alexandria"}, {"formula": "Sr2PI", "space_group": "R-3m", "share_of_atoms": 0.333, "formation_energy_eV_per_atom": -1.682, "structure_is_by_analogy": true}], "energy_above_that_mixture_meV_per_atom": 18}, "structure": {"cell": {"a": 8.249, "b": 14.29, "c": 8.267, "beta": 109.4}, "sites": [["Sr", "4i", 0.2438, 0, 0.7928], ["Sr", "8j", 0.2256, 0.1563, 0.2081], ["Bi", "4g", 0, 0.3331, 0], ["P", "2a", 0, 0, 0], ["I", "2d", 0, 0.5, 0.5], ["I", "4h", 0, 0.166, 0.5]], "relaxed_in": "r²SCAN+rVV10", "before_relaxation": {"source": "a calculated one from the Alexandria database", "space_group": "C2/m", "cell": {"a": 8.333, "b": 14.452, "c": 8.428, "beta": 109.14}, "sites": [["Sr", "4i", 0.2432, 0, 0.7955], ["Sr", "8j", 0.2234, 0.1551, 0.2052], ["Bi", "4g", 0, 0.3329, 0], ["P", "2a", 0, 0, 0], ["I", "2d", 0, 0.5, 0.5], ["I", "4h", 0, 0.1637, 0.5]]}}, "notes_on_the_results": {"notes": ["Through its 1 P and 3 I, each Sr shares edges with 5 Sr, and corners with 10 Sr (Sr–P/I–Sr 86 to 180°). That count leaves out Bi.", "The formation energy is relative to fcc Sr (ferromagnetic in r²SCAN+rVV10, unlike the real metal; the moments lower that metal by about 8 meV per Sr atom), rhombohedral Bi, black P (measured enthalpies usually start from red P or else from white P, which lies higher) and solid I₂.", "No moments survive from a start with parallel spins.", "The band gap is indirect, from a point near k = (0.71, 0, −0.22) to the zone-boundary point k = (0.5, 0.5, −0.5). The least direct gap lies at the zone-boundary point k = (0, 1, 0). Here k is in the reciprocal axes of the conventional cell."], "on_the_method": {"known_error": "On compounds with a large volume per atom in our tests, it missed measured formation enthalpies by 0.06 eV per atom and volumes by 1.7% on average. Its competing phases and elements may have used any of our builds. Put on one zero, their energies agreed within 0.13 meV per atom in nine of ten, but about one magnetic run in fifty ended in another state."}}, "run_times": {"relaxation_and_ground_state": ["The learned potential PET-MAD, first guess at the structure, which DFT may not use (12 atoms): 11 s on 4 vCPUs (Intel Xeon).", "Our DFT code, r²SCAN+rVV10 single point, 2 runs (12 atoms): 13 s (18 k-points) and 29 s (3×3×3 k-mesh, spin-polarised) on 4 vCPUs (Intel Xeon).", "Our DFT code, r²SCAN+rVV10 relaxation, 2 runs (12 atoms): 6 s (3×3×3 k-mesh, 6 steps) and 12 s (100 k-points, 2 steps) on 16 vCPUs.", "Our DFT code, r²SCAN+rVV10 single point with band energies, 4 runs (12 atoms, 3×3×3 k-mesh): from 8 s (bands at 17 k-points) to 20 s (bands at 67 k-points) on 16 vCPUs (Intel Xeon), summing to 50 s.", "Our DFT code, r²SCAN+rVV10+SOC single point with band energies, 2 runs (12 atoms, 18 k-points): 8 s (bands at 11 k-points) and 11 s (with a search for the band edges over many further k-points) on 16 vCPUs (AMD EPYC).", "Together these used 27 vCPU-minutes."]}}